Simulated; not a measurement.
{"formula": "CrTi3Te6", "space_group": "R-3", "property": "Bader charges", "method": {"name": "r²SCAN, with Bader's analysis of the density", "program": "our DFT code", "known_error": "In our tests on over 100 crystals, our DFT code's and VASP's mean charges of an element differed by 0.01 e in the median, and by about 0.3 e at most, in perchlorates, where our DFT code's match a calculation with all the electrons."}, "notes": ["A Bader charge is not an oxidation state: in a salt it's usually smaller, and in an alloy it also counts how the atoms share the space.", "Our own script averages the atoms' charges, and gives any maximum of the density on a bond between two like atoms of a non-metal or metalloid to those atoms.", "Electrons between the atoms, as in an electride, count as an atom's unless the density has a maximum there.", "The values leave out spin–orbit coupling.", "The remaining notes are on the crystal's structure and ground state.", "r²SCAN can give a metal moments that are too large, or that the real one lacks, and can choose the wrong order."], "caution": "The crystal's structure or ground state is in some doubt; see the notes after the results.", "structure": {"cell": {"a": 6.753, "c": 19.907}, "sites": [["Cr", "3a", 0, 0, 0], ["Ti", "3b", 0, 0, 0.5], ["Ti", "6c", 0, 0, 0.1663], ["Te", "18f", -0.0008, 0.3359, 0.9175]], "relaxed_in": "r²SCAN", "starting_structure": "a calculated one from the Open Quantum Materials Database"}, "values": {"mean_charges_e": {"Cr": 0.95, "Ti": 1.44, "Te": -0.88}, "mean_basin_volumes_Å3": {"Cr": 13.0, "Ti": 11.5, "Te": 35.8}}, "ground_state": {"method": "r²SCAN", "program": "our DFT code", "energy_above_hull_meV_per_atom": 12, "magnetic_order": "ferromagnetic"}, "notes_on_the_results": {"notes": ["The remaining notes are on the crystal's structure and ground state.", "The Cr and Ti ions lie on a symmetry axis and, by a rough count from the net moment, may have their d level partly filled. Uniform strains that split it led to no clearly lower state, but no run started from a Jahn–Teller distortion that alternates from ion to ion. So r²SCAN could have missed a gap that needs such a distortion, or an order of the orbitals or charges."]}, "run_times": {"this_property": ["Our DFT code, r²SCAN single point with Bader charges (10 atoms, 8×8×8 k-mesh, spin-polarised): 5.8 min on 16 vCPUs (AMD EPYC)."]}}